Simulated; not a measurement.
{"formula": "SrLaRu2O6", "space_group": "Pmn2_1", "property": "orbital make-up of the electronic states", "method": {"name": "r²SCAN, with Löwdin's projections of the states", "program": "our DFT code", "known_error": "In our tests on 61 crystals, our DFT code and VASP agreed within 0.05 eV on a centre and 1 point on a share nine times in ten, but another choice of orbitals often changes a share by 10 to 60% of itself, and typically moves a centre by 0.1 eV, or by 0.3 for an early metal's d and 0.7 for a metal's p."}, "notes": ["Our DFT code projects the states on free atoms' orbitals, made orthogonal by Löwdin's method, and our own script averages over energy, so counts and shares are approximate.", "A shell's centre is the mean energy of the middle 80% of its filled states, over all its element's atoms, and its marks are the means around their 10% and 90% points. Its count includes its share of the bonds, so a formally empty shell has one too.", "What a shell has below the lowest energy that is counted, as in the 2s bands of N, O and F, is left out, so its count can be short.", "Energies are from the Fermi level, and states are counted down to −12 eV. A shell may have gaps between its marks, so its centre is a mean and needn't be a level. Weight in a distant band can pull a mark far out, and the centre too.", "Densities of states are of both spins, and are converged to about 5%, except beside narrow peaks and in dips. Those at the Fermi level are averaged over about 0.1 eV, so beside a steep edge they take in its tail.", "The rest of the states lies in shells that aren't named, such as most elements' outer s, or in no orbital, as between the atoms. Most metals' empty p shells aren't projected on, so their neighbours' counts and shares take in part of that weight.", "The empty d shell of Sr is projected on for the shares, and not for the counts.", "The d shells of Sr and La are wide enough to take in part of the neighbours' states, so their weight in the filled states and at the Fermi level can be too high.", "The f shell of La is empty in the free atom, so its count is mixed in from other states, and its weight in the filled states and at the Fermi level depends much on the projection.", "The remaining notes are on the crystal's structure and ground state.", "Without a U, r²SCAN can turn an insulating oxide or halide with moments into a metal.", "r²SCAN can give a metal moments that are too large, or that the real one lacks, and can choose the wrong order."], "caution": "The crystal's structure or ground state is in some doubt; see the notes after the results.", "values": {"filled_shells": {"La 5d": {"electrons_per_atom": 1.2, "centre_eV": -5.0, "lower_mark_eV": -6.8, "upper_mark_eV": -2.0}, "La 4f": {"electrons_per_atom": 0.2, "centre_eV": -3.62, "lower_mark_eV": -6.0, "upper_mark_eV": -0.7}, "Ru 4d": {"electrons_per_atom": 6.1, "centre_eV": -3.52, "lower_mark_eV": -7.1, "upper_mark_eV": -0.5}, "O 2p": {"electrons_per_atom": 4.9, "centre_eV": -4.67, "lower_mark_eV": -6.9, "upper_mark_eV": -2.2}}, "states_at_the_fermi_level_per_eV_per_atom": 0.34, "mean_states_per_eV_per_atom_in_ranges_from_the_fermi_level": {"−1.5 to 0 eV": 0.49, "−0.3 to 0 eV": 0.37, "0 to 0.3 eV": 0.41, "0 to 1.5 eV": 0.27}, "shares_at_the_fermi_level_percent": {"Ru 4d": 70, "O 2p": 25, "La 5d": 2, "La 4f": 1, "Sr 4d": 1, "the rest": 2}, "states_at_the_fermi_level_per_eV_per_atom_of_its_element": {"Sr 4d": 0.027, "La 5d": 0.051, "La 4f": 0.028, "Ru 4d": 1.17, "O 2p": 0.14}}, "structure": {"cell": {"a": 7.869, "b": 5.615, "c": 5.569}, "sites": [["Sr", "2a", 0, 0.2103, 0], ["La", "2a", 0, 0.7078, 0.4828], ["Ru", "4b", 0.2494, 0.2493, 0.4931], ["O", "2a", 0, 0.2633, 0.5635], ["O", "2a", 0, 0.7579, 0.9091], ["O", "4b", 0.2098, 0.9571, 0.287], ["O", "4b", 0.2119, 0.4638, 0.2056]], "relaxed_in": "r²SCAN", "starting_structure": "a calculated one from the Materials Project"}, "ground_state": {"method": "r²SCAN", "program": "our DFT code", "energy_above_hull_meV_per_atom": 16, "magnetic_order": "ferromagnetic"}, "notes_on_the_results": {"notes": ["Within 1.5 eV of the Fermi level the density of states, per eV and atom and averaged over about 0.1 eV, is highest (0.64) at −0.90 eV. It stays above half of that from −1.53 to −0.48 eV, which reaches beyond those 1.5 eV. Within 1.5 eV of the Fermi level it is lowest (0.099) at +0.80 eV.", "The remaining notes are on the crystal's structure and ground state.", "The ground state leaves out spin–orbit coupling, which is strong on Ru, and can change or remove the moments, and with them the order and any gap."]}, "run_times": {"this_property": ["Our DFT code, r²SCAN single point with density of states, 2 runs (20 atoms, 245 k-points, 1,296-point k-mesh for the density of states, spin-polarised): 3.1 to 3.9 min each on 16 vCPUs (AMD EPYC).", "Of these, the runs added for the analysis of the shells (methods run: r²SCAN) used 62 vCPU-minutes.", "Of these, the runs added for the analysis of the Fermi level (methods run: r²SCAN) used 50 vCPU-minutes.", "A calculation may also rest on runs that weren't added for it."]}}